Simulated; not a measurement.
{"formula": "GaCl3", "space_group": "C2/m", "property": "relaxed structure and formation energy", "method": {"name": "r²SCAN+rVV10", "program": "dft", "known_error": "On crystals of molecules or chains in our tests, it missed measured formation enthalpies by 0.07 eV per atom and volumes by 3% on average. Its competing phases and elements may have used any of our builds. Put on one zero, their energies agreed within 0.13 meV per atom in nine of ten, but about one magnetic run in fifty ended in another state."}, "notes": ["The hull is built from a list of measured and predicted phases of these elements, in the same method. Most of those were relaxed by a learned potential and then loosely by DFT, which in a few left the potential's cell as it was.", "The cohesive energy is relative to free atoms, and not to free molecules.", "A label such as Cl1 counts that element's sites, in the structure's order.", "The formation energy is relative to α-Ga and Cl₂ molecules.", "Another structure of this formula may hold other molecules, as an isomer does, and then isn't a form of the same compound.", "In a crystal of molecules, the gap in r²SCAN+rVV10 was typically 35 to 45% narrower than by G₀W₀ in our tests."], "structure": {"cell": {"a": 11.917, "b": 6.742, "c": 6.959, "beta": 125.58}, "sites": [["Ga", "4i", 0.1599, 1, 0.0875], ["Cl", "4g", 0, 0.2414, 0], ["Cl", "4i", 0.1937, 1, 0.8192], ["Cl", "4i", 0.3231, 1, 0.4498]], "relaxed_in": "r²SCAN+rVV10", "before_relaxation": {"source": "a calculated one from the Materials Project", "space_group": "P-1", "cell": {"a": 7.117, "b": 7.174, "c": 7.292, "alpha": 91.93, "beta": 116.13, "gamma": 116.91}, "sites": [["Ga", "2i", 0.069, 0.1519, 0.2202], ["Cl", "2i", 0.1185, 0.681, 0.8034], ["Cl", "2i", 0.211, 0.2147, 0.9808], ["Cl", "2i", 0.3451, 0.1716, 0.5174]]}}, "values": {"formation_energy_eV_per_atom": -1.361, "energy_above_hull_meV_per_atom": 0, "cohesive_energy_eV_per_atom": 3.1, "band_gap_eV": 4.7, "gap_is_direct": false, "least_direct_gap_eV": 4.71, "density_g_per_cm3": 2.57, "volume_Å3_per_atom": 28.42, "magnetic_order": "none", "dimensions_of_bonding": 0, "is_polar": false, "nearest_neighbours_Å": {"Ga–Cl": 2.11}, "neighbours": {"Ga": "4 Cl (1 at 2.11, 1 at 2.13 and 2 at 2.30 Å) [GaCl₄ tetrahedron, angles 90 to 122°]", "Cl1": "2 Ga at 2.30 Å (90° apart)", "Cl2": "1 Ga at 2.13 Å", "Cl3": "1 Ga at 2.11 Å"}, "shortest_distances_of_other_pairs_Å": {"Ga–Ga": 3.26}, "lowest_mixture_of_other_formulas": [{"formula": "Ga3Cl7", "space_group": "Pna2_1", "share_of_atoms": 0.833, "formation_energy_eV_per_atom": -1.287, "structure_is_from": "the Materials Project"}, {"formula": "Cl2", "space_group": "Cmce", "share_of_atoms": 0.167, "formation_energy_eV_per_atom": -0.207, "structure_is_from": "the Materials Project"}], "energy_above_that_mixture_meV_per_atom": -254}, "measured": ["Measured at an unlisted temperature: a = 12.042 Å, b = 6.855 Å, c = 7.050 Å and β = 126.30° (Zeitschrift für Kristallographie 219, 88, 2004; COD 8103997). The relaxed volume is 3.0% smaller. In the measured cell, the relaxed fractional coordinates put every atom within 0.06 Å of its measured place.", "The measured enthalpy of formation is −1.36 eV per atom, at 298 K, taken here to be of the form with space group C2/m (quoted by Stevanović et al., Physical Review B, 2012).", "The measured melting point is 351 K (quoted by Seko et al., arXiv:1310.1546, 2013).", "A measured enthalpy of formation is usually for about 298 K, and from the elements in their standard states. It includes zero-point motion and the heat that the compound and its elements take up from 0 K, which a calculated formation energy leaves out.", "Measured on GaCl3 (phase not stated): cohesive energy 2.97 eV per atom (heats of formation).", "Measured on GaCl3 (phase not stated): density 2.47 g/cm³ (solid).", "Measured on GaCl3 (triclinic, P-1): density 2.47 g/cm³.", "Measured on GaCl3 (phase not stated): density 2.5 g/cm³.", "Measured: formation enthalpy -525 kJ/mol (298 K, thermochemical tables).", "Measured: volume 29.31 Å³/atom (diffraction)."], "notes_on_the_results": {"notes": ["DFT reaches this structure both by itself and after a learned potential has taken the relaxation's first steps. No distortion of lower symmetry was looked for, except any that an order of spins or orbitals brings, so the crystal may be unstable against one.", "The crystal's relaxation began in space group P-1 with 8 atoms in the primitive cell, and ended within 0.03 Å of the higher symmetry of space group C2/m.", "Through its 4 Cl, Ga shares an edge with 1 Ga.", "The strongest bonds, judged by their lengths, form separate Ga₂Cl₆ groups, and the shortest contact between those is Cl–Cl at 3.49 Å.", "Another structure of this formula, one built by analogy with a form of GaBr₃, in space group P2_1/c, lies 5 meV per atom below the crystal, which counts as a tie, and its volume is about 7% smaller.", "No moments survive from a start with parallel spins.", "The band gap is indirect, from a point near k = (0.36, 0, −0.12) to Γ. At their nearest, the two edges' k-points lie 0.19 Å⁻¹ apart. The least direct gap lies at Γ. Here k is in the reciprocal axes of the conventional cell."]}, "run_times": {"relaxation_and_ground_state": ["r²SCAN+rVV10 single point (8 atoms, 48 k-points, spin-polarised): 19 s on 4 vCPUs (Intel Xeon).", "r²SCAN+rVV10 single point (8 atoms, 48 k-points, spin-polarised): 5 s on 16 vCPUs (AMD EPYC).", "r²SCAN+rVV10 relaxation, 5 runs (8 atoms): from 5 s (3×3×3 k-mesh, 5 steps) to 10 s (48 k-points, 8 steps) on 16 vCPUs (AMD EPYC), summing to 38 s.", "r²SCAN+rVV10 single point with band energies (8 atoms, 48 k-points, bands at 113 k-points): 8 s on 16 vCPUs (AMD EPYC).", "r²SCAN+rVV10 single point with band energies (8 atoms, 48 k-points, bands at 22 k-points): 13 s on 4 vCPUs (Intel Xeon).", "Together these used 16 vCPU-minutes."]}}